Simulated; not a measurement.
{"formula": "MnRuIrSn", "space_group": "F-43m", "property": "Mössbauer parameters", "of": {"nucleus": "119Sn"}, "method": {"name": "r²SCAN", "program": "dft", "known_error": "In our tests its isomer shifts missed 27 measured ones by 0.12 mm/s on average, and its splittings were typically a quarter off, and too large for tin(II)."}, "notes": ["The parameters are for atoms at rest. Velocities are for the γ ray of 23.87 keV. The splitting has the sign of eQVzz, for the excited level's tabulated quadrupole moment Q of −132 mb (Stone, IAEA, INDC(NDS)-0833, 2021).", "The hyperfine field rests on the calculated magnetic order, leaves out its orbital and dipolar parts, and isn't given as a value. At Sb in Pd₂MnSb it was 15% too large (Phys. Rev. C 13, OSTI 7362589).", "The isomer shift is against CaSnO₃ or SnO₂, from the density at the nucleus by a straight line that is fitted to the measured shifts of 27 sites. How well it ranks similar crystals hasn't been tested.", "Spin–orbit coupling is left out, which can move the gradients at and beside Ir and Sn. In our tests it moved some heavy elements' by next to nothing, and Bi's in Bi₂Se₃ by over half.", "The gradients are those of the magnetic state, whose order, uneven filling of the orbitals or slight distortion can give a site a gradient or an asymmetry that the structure's symmetry forbids.", "The remaining notes are on the crystal's structure and ground state.", "r²SCAN can give a metal moments that are too large, or that the real one lacks, and can choose the wrong order."], "caution": "The crystal's structure or ground state is in some doubt; see the notes after the results.", "values": {"sites": {"Sn": {"isomer_shift_mm_per_s": 1.12, "quadrupole_splitting_mm_per_s": -0.08, "Vzz_1e21_V_per_m2": 1.0, "asymmetry": 0, "Vzz_axis": "along ⟨111⟩ (along its bonds to Ir and Ru)", "contact_hyperfine_field_T": null}}}, "structure": {"cell": {"a": 6.249}, "sites": [["Mn", "4a", 0, 0, 0], ["Ru", "4c", 0.25, 0.25, 0.25], ["Ir", "4d", 0.75, 0.75, 0.75], ["Sn", "4b", 0.5, 0.5, 0.5]], "relaxed_in": "r²SCAN", "starting_structure": "a calculated one from the Alexandria database"}, "ground_state": {"method": "r²SCAN", "program": "dft", "energy_above_hull_meV_per_atom": 14, "magnetic_order": "antiferromagnetic"}, "notes_on_the_results": {"notes": ["At Sn the calculation gives a contact hyperfine field of size 6.6 T.", "By Löwdin's projections, Sn's valence shell holds 1.31 s and 2.94 p electrons, of which the p orbital along the axis of Vzz holds 0.98 electrons, and the two across it 0.98 each on average. These counts move charge from anions to cations, so they compare only between sites with like neighbours, and to about 0.03 electron. In our tests an imbalance of under 0.2 electron followed the gradient poorly. In a few test crystals an s electron was worth about +3.6 mm/s of shift, and a p electron −0.4.", "The structure's symmetry would allow no gradient at Sn, but the magnetic order, or a distortion too slight to be shown, breaks that symmetry.", "The remaining notes are on the crystal's structure and ground state.", "In its magnetic order, a distortion shifts atoms by up to 0.01 Å, which is averaged out in the structure that is given."]}, "run_times": {"this_property": ["r²SCAN single point with electric field gradients, 2 runs (8 atoms, spin-polarised): 63 s (1,728 k-points) and 2.5 min (4,000 k-points) on 16 vCPUs (Intel Xeon).", "r²SCAN single point (8 atoms, 1,728 k-points, spin-polarised): 76 s on 16 vCPUs (Intel Xeon).", "Together these used 77 vCPU-minutes."]}}